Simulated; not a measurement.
{"formula": "Y2Ti2O7", "space_group": "C2/m", "property": "lattice thermal conductivity", "of": {"temperature_K": 300}, "method": {"name": "the phonons' Boltzmann equation with three-phonon, four-phonon and isotope scattering, and wave-like tunnelling between branches, on forces from r²SCAN", "program": "The DFT code, and phono3py 4.13, with our own scripts for the force constants, the four-phonon rates and the isotopes' scattering", "known_error": "In our test of r²SCAN near 300 K on 7 crystals with such strongly damped phonons, it was typically a factor of 1.4 from the measured value, and mostly too low. Our first tests had four-phonon rates from the quartic constants alone. With this record's method, on r²SCAN's or r²SCAN+rVV10's forces from the DFT code, 68 crystals' conductivities near 300 K lay a median of 12% above their measured values, and missed them by a factor of 1.3 on average. Most of those have no molecular ion."}, "notes": ["The crystal is taken as perfectly ordered, and any mixing of its elements on one kind of site, as in a solid solution, would usually lower the conductivity, and greatly if their masses differ widely.", "The conductivity is a mean over directions, for the perfect lattice as it is at 0 K, whether or not that survives to this temperature.", "The force constants were fitted to the forces in 128 randomly displaced supercells, with Born charges found by perturbation theory with r²SCAN.", "The strongest bonds set the cubic forces' share, which says little of a loosely held atom.", "The carriers' medians are weighted by the heat that each mode carries, and that of the free path needn't be the product of the other two. These medians follow whichever modes still carry the heat, so more scattering can raise them.", "Branches are counted from the lowest at each wavevector.", "The phonons' mesh has 770 wavevectors, and a listed mode's share of the heat is that of all its equivalent wavevectors together. The modes nearest Γ also stand for the longer waves that the mesh misses, so their shares, and those of the lowest frequencies, depend on the mesh. The four-phonon rates are sampled at random, so the lifetime and share of a mode that is scattered mostly that way can be far off.", "Tunnelling between branches is in the conductivity, and is left out of the shares of the heat and of the medians.", "The grains' walls are taken to scatter every phonon. The values by axis within one grain have the bulk crystal's tunnelling.", "An element's sites are numbered in the order in which the structure lists them.", "Wavevectors q are in the reciprocal axes of the conventional cell.", "The remaining notes are on the crystal's structure and ground state.", "In a wide-gap oxide of Ti, V, Nb, Ta, Mo or W, the gap in r²SCAN is typically 0 to 15% below the measured edge of absorption, by our tests."], "caution": "Some of these results are doubtful; see the notes after them.", "structure": {"cell": {"a": 6.768, "b": 9.361, "c": 5.218, "beta": 101.17}, "sites": [["Y", "4g", 0, 0.3098, 0], ["Ti", "4i", 0.2449, 0, 0.4027], ["O", "2c", 0, 0, 0.5], ["O", "4i", 0.4219, 0, 0.7226], ["O", "8j", 0.2337, 0.1626, 0.2082]], "relaxed_in": "r²SCAN", "starting_structure": "a calculated one from the Alexandria database"}, "values": {"conductivity_W_per_m_K": 3.8, "conductivity_by_axis_W_per_m_K": {"a": 3.8, "b": 3.5, "c": 3.9}, "principal_conductivities_W_per_m_K": [3.5, 3.7, 4.1], "isotopically_pure_conductivity_W_per_m_K": 3.8, "conductivity_in_100_nm_grains_W_per_m_K": 2.9, "conductivity_by_axis_within_one_100_nm_grain_W_per_m_K": {"a": 3.2, "b": 2.6, "c": 2.8}, "frequency_below_which_heat_is_carried_in_100_nm_grains_cm-1": {"50%": 88, "90%": 365}, "percent_of_heat_by_the_lowest_three_branches_in_100_nm_grains": 59, "lattice_thermal_diffusivity_mm2_per_s": 1.8, "isochoric_heat_capacity_MJ_per_m3_K": 2.14, "heat_carriers": {"median_free_path_nm": 16, "median_speed_km_per_s": 3.2, "median_lifetime_ps": 4.2, "percent_of_heat_capacity_that_carries_half_the_heat": 1.1}, "frequency_below_which_heat_is_carried_cm-1": {"50%": 68, "90%": 324}, "percent_of_heat_by_frequency_cm-1": {"0 to 50": 36, "50 to 100": 30, "100 to 150": 11, "150 to 200": 7, "200 to 250": 3, "250 to 300": 2, "300 to 350": 3, "350 to 400": 2, "400 to 450": 1, "450 to 500": 1, "over 500": 4}, "percent_of_heat_by_branch": {"1": 24, "2": 28, "3": 17, "4": 3, "5": 2, "6": 3, "7 to 33": 23}, "modes_that_carry_the_most_heat": [{"branch": 2, "at": "q = (0, 1/5, 1/11)", "equivalent_wavevectors": 4, "frequency_cm-1": 32, "speed_km_per_s": 4.1, "lifetime_ps": 38, "percent_of_heat": 4.1}, {"branch": 1, "at": "q = (0, 1/5, 1/11)", "equivalent_wavevectors": 4, "frequency_cm-1": 25, "speed_km_per_s": 3.4, "lifetime_ps": 53, "percent_of_heat": 3.9}, {"branch": 2, "at": "q = (0, 0, 1/11)", "equivalent_wavevectors": 2, "frequency_cm-1": 21, "speed_km_per_s": 3.6, "lifetime_ps": 78, "percent_of_heat": 3.1}, {"branch": 3, "at": "q = (0, 0, 1/11)", "equivalent_wavevectors": 2, "frequency_cm-1": 39, "speed_km_per_s": 6.5, "lifetime_ps": 23, "percent_of_heat": 3.0}, {"branch": 3, "at": "q = (0, 1/5, 1/11)", "equivalent_wavevectors": 4, "frequency_cm-1": 61, "speed_km_per_s": 6.3, "lifetime_ps": 8.8, "percent_of_heat": 2.2}, {"branch": 1, "at": "q = (0, 0, 1/11)", "equivalent_wavevectors": 2, "frequency_cm-1": 19, "speed_km_per_s": 3.6, "lifetime_ps": 56, "percent_of_heat": 2.2}, {"branch": 1, "at": "q = (1/7, 0, 0)", "equivalent_wavevectors": 2, "frequency_cm-1": 25, "speed_km_per_s": 3.8, "lifetime_ps": 34, "percent_of_heat": 1.9}, {"branch": 1, "at": "q = (0, 1/5, 0)", "equivalent_wavevectors": 2, "frequency_cm-1": 18, "speed_km_per_s": 2.7, "lifetime_ps": 64, "percent_of_heat": 1.9}], "heat_capacity_weighted_anharmonic_linewidth_percent_of_frequency": 4.6, "cubic_forces_at_classical_thermal_displacements_percent_of_harmonic": 15, "four_phonon_percent_of_heat_carrying_phonons_scattering": 22, "tunnelling_percent_of_conductivity": 12}, "measured": ["Measured on Y2Ti2O7 (Fd-3m): thermal conductivity 2.8 W/(m K) (single crystal, 295 K)."], "ground_state": {"method": "r²SCAN", "program": "dft", "energy_above_hull_meV_per_atom": 43, "magnetic_order": "none"}, "notes_on_the_results": {"notes": ["The isotopes' scattering is by Tamura's formula, with each atom's density of modes from our own sum over 30,303 wavevectors, in place of phono3py's widths.", "The four-phonon rates are our own sum of the golden rule. Beside the quartic constants, their amplitude has the cubic ones in second order, which cancel much of the quartic term where stiff bonds swing.", "Resonances, which the three-phonon rates already count, are subtracted from the four-phonon ones, and a rate that then falls below zero is set to zero.", "The direction of the lowest principal value lies along b.", "The conductivity would be 32% higher without four-phonon scattering, and unchanged in the relaxation-time approximation.", "Our own correction for the longest sound waves, which phono3py's mesh samples poorly, gives 11% of the conductivity.", "Tunnelling isn't calculated again for the mean values without four-phonon scattering, with one isotope of each element and in grains, but is held at 0.45 W/(m K).", "By the fitted force constants, the lowest optical mode at Γ is 107 cm⁻¹, with 64% of its kinetic energy on O (36% on O2 and 21% on O1) and 31% on Ti; and the lowest mode of the waves that double the cell, at q = (1/2, 1/2, 1/2), is 40 cm⁻¹, with 52% of its kinetic energy on Ti, 35% on O (17% on O2 and 16% on O1) and 13% on Y. Under 40 cm⁻¹ the fit can be off by tens of cm⁻¹, and can hide a weak instability.", "At 300 K its phonons are strongly damped. Heat then also shifts their frequencies, which is left out, and can change the value by a third or more.", "A separate calculation of its harmonic spectrum, by frozen waves, found no imaginary mode at its own wavevectors.", "The remaining notes are on the crystal's structure and ground state.", "The crystal lies 43 meV per atom above another structure of this formula, one built by analogy with a form of Nd₂Ti₂O₇, in space group P2_1.", "Another structure of this formula, a measured one (COD 4030878) in space group Fd-3m, lies 34 meV per atom below the crystal."]}, "run_times": {"this_property": ["Drawing of randomly displaced supercells: 2 s on 4 vCPUs (Intel Xeon).", "r²SCAN single point, 66 runs: from 10 s (33 atoms, 6 k-points) to 24 s (44 atoms, 2×2×2 k-mesh) on 4 vCPUs (AMD EPYC), summing to 19 min.", "r²SCAN single point, 66 runs: from 7 s (55 atoms, 6 k-points) to 24 s (55 atoms, 2×2×2 k-mesh) on 16 vCPUs (AMD EPYC), summing to 12 min.", "r²SCAN DFPT permittivity and Born charges with their ground state (11 atoms, 64 k-points, further k-points of its own for the field's response): 7 s on 16 vCPUs (AMD EPYC).", "phono3py and our own script, phonon Boltzmann transport with three-phonon scattering and randomly sampled four-phonon processes, after a fit of force constants to given forces (11 atoms, 770 three-phonon q-points): 11 min on 16 vCPUs (AMD EPYC).", "Together these used 7.6 vCPU-hours."]}}